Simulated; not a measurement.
{"formula": "CuAlF5", "space_group": "Immm", "property": "magnetic ground state among collinear orders", "method": {"name": "r²SCAN", "program": "dft", "known_error": "On insulators without a U in our tests, it told rightly whether a magnet has a net moment or is an antiferromagnet in 124 of 135, missed measured ordered moments by 0.4 μB on average, and gave an order to 9 of 22 that really have none. Its competing phases and elements may have used one too. Put on one zero, their energies agreed within 0.13 meV per atom in nine of ten, but about one magnetic run in fifty ended in another state."}, "notes": ["The moments are spins alone, and a site's is that within a sphere whose radius is about 0.4 of its atom's shortest bond.", "A label such as F3 counts that element's sites, in the structure's order."], "caution": "Some of these results are doubtful; see the notes after them.", "values": {"magnetic_order": "antiferromagnetic", "kind_of_order_is_decided_in_this_method": true, "net_moment_μB_per_formula_unit": 0.0, "site_moments_μB": {"Cu": [0.79, -0.79], "F3": [0.04, -0.04]}, "list_of_orders": [{"order": "the ground state's order (spins opposed in all of the Cu–Cu pairs at 3.55 Å, half at 5.08 Å and all at 6.14 Å)", "energy_meV_per_magnetic_atom": -1.2}, {"order": "spins opposed in all of the Cu–Cu pairs at 3.55 Å, half at 5.08 Å and none at 6.14 Å", "energy_meV_per_magnetic_atom": -1.2}, {"order": "spins opposed in half of the Cu–Cu pairs at 3.55 Å, 3/4 at 5.08 Å and none at 6.14 Å", "energy_meV_per_magnetic_atom": -0.9}, {"order": "spins opposed in none of the Cu–Cu pairs at 3.55 Å, all at 5.08 Å and none at 6.14 Å", "energy_meV_per_magnetic_atom": -0.6}, {"order": "parallel spins", "energy_meV_per_magnetic_atom": 0}]}, "structure": {"cell": {"a": 3.549, "b": 6.143, "c": 7.286}, "sites": [["Cu", "2a", 0, 0, 0], ["Al", "2c", 0.5, 0.5, 0], ["F", "2d", 0.5, 0, 0.5], ["F", "4h", 0, 0.2936, 0.5], ["F", "4i", 0, 0, 0.2526]], "relaxed_in": "r²SCAN", "starting_structure": "a calculated one from the Materials Project"}, "ground_state": {"method": "r²SCAN", "program": "dft", "energy_above_hull_meV_per_atom": 50}, "notes_on_the_results": {"notes": ["By their coarse meshes of k-points, the list's energies can be several meV off.", "Spins are opposed in all of the Cu–Cu pairs at 3.55 Å and in half at 5.08 Å. The spins form alternating (110) layers, 3.1 Å apart.", "This is the lowest state found from eight collinear starts. The list's distances and energies, per Cu, are from rougher runs with fewer k-points, on the structure relaxed from parallel spins. With the full k-points, and relaxed only where that promised a gain, this state lies 1.2 meV per Cu below parallel spins. Relaxing this order promised next to no gain, so its structure is the one to which the parallel start relaxed. The list leaves out further states, from −0.6 up.", "Without a U, the gap in r²SCAN of a compound with moments on an open d shell can be several times too narrow."]}}